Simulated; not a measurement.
{"formula": "Mn6Ga29", "space_group": "P-1", "property": "vacancy", "of": {"defect": "Mn vacancy", "site": ["Mn", "2i", 0.0018, 0.3361, 0.335], "charge": 0}, "method": {"name": "r²SCAN supercell, relaxed in a fixed cell", "program": "dft", "known_error": "In 25 pure metals the vacancy's energy was 0.3 eV from the measured one on average and up to 1.1 eV off; no alloy or metallic compound was checked, and of magnetic compounds only two oxides, whose O vacancies were 0.3 and 0.9 eV too high."}, "notes": ["It is in an antiferromagnetic supercell of 140 atoms that repeats every 11.7 Å.", "In the compound the chemical potential of Mn is at most its element's, and wherever it is lower, the vacancy costs less by as much.", "An element's sites are numbered in the order in which the structure lists them.", "The remaining notes are on the crystal's structure and ground state.", "r²SCAN can give a metal moments that are too large, or that the real one lacks, and can choose the wrong order."], "structure": {"cell": {"a": 6.241, "b": 9.999, "c": 18.687, "alpha": 90.68, "beta": 91.03, "gamma": 90.56}, "sites": [["Mn", "2i", 0.0018, 0.3361, 0.335], ["Mn", "2i", 0.0052, 0.6546, 0.0033], ["Mn", "2i", 0.0103, 0.3515, 0.6734], ["Mn", "2i", 0.4834, 0.1532, 0.8281], ["Mn", "2i", 0.497, 0.8452, 0.4948], ["Mn", "2i", 0.499, 0.1585, 0.1644], ["Ga", "2i", 0.0129, 0.0708, 0.3401], ["Ga", "2i", 0.0353, 0.4994, 0.5634], ["Ga", "2i", 0.0542, 0.5025, 0.8967], ["Ga", "2i", 0.064, 0.4883, 0.228], ["Ga", "2i", 0.0538, 0.8958, 0.0247], ["Ga", "2i", 0.1378, 0.1409, 0.7276], ["Ga", "2i", 0.1881, 0.0021, 0.5207], ["Ga", "2i", 0.1865, 0.9941, 0.8534], ["Ga", "2i", 0.192, 0.9943, 0.1791], ["Ga", "2i", 0.218, 0.7809, 0.4043], ["Ga", "2i", 0.2416, 0.2417, 0.079], ["Ga", "2i", 0.2461, 0.7504, 0.7522], ["Ga", "2i", 0.2532, 0.2565, 0.4234], ["Ga", "2i", 0.2485, 0.7582, 0.5825], ["Ga", "2i", 0.2469, 0.2451, 0.5898], ["Ga", "2i", 0.248, 0.2447, 0.2498], ["Ga", "2i", 0.2581, 0.2561, 0.9156], ["Ga", "2i", 0.2629, 0.7438, 0.2506], ["Ga", "2i", 0.2523, 0.7446, 0.9173], ["Ga", "2i", 0.2814, 0.7175, 0.0951], ["Ga", "2i", 0.3083, 0.4985, 0.3515], ["Ga", "2i", 0.317, 0.5182, 0.6754], ["Ga", "2i", 0.3178, 0.4921, 0.0225], ["Ga", "2i", 0.3211, 0.3618, 0.7821], ["Ga", "2i", 0.4258, 0.011, 0.396], ["Ga", "2i", 0.4419, 0.6057, 0.4792], ["Ga", "2i", 0.447, 0.9951, 0.0622], ["Ga", "2i", 0.464, 0.9859, 0.727], ["Ga", "2i", 0.4749, 0.4272, 0.1635]], "relaxed_in": "r²SCAN", "starting_structure": "a calculated one from the Materials Project"}, "values": {"formation_energy_with_its_atom_put_in_its_element_eV": 1.22, "the_same_with_no_atom_moved_eV": 1.87, "element_as": "antiferromagnetic δ-Mn (space group Im-3m, lower in r²SCAN than its usual form)", "change_of_net_moment_muB": 1.5}, "ground_state": {"method": "r²SCAN", "program": "dft", "energy_above_hull_meV_per_atom": 51, "magnetic_order": "antiferromagnetic"}, "notes_on_the_results": {"notes": ["Of the sites that DFT relaxed, the cheapest is Mn1.", "Relaxing moves the nearest atoms: 9 Ga by between 0.22 Å inwards and 0.02 Å outwards. The distances that shorten by 0.4 Å or more, to under 3.6 Å, are 2 Ga–Ga from 3.54 to 2.92 Å, 1 Ga–Ga from 3.50 to 3.07 Å, 1 Ga–Ga from 3.87 to 3.47 Å and 1 Ga–Ga from 4.15 to 3.57 Å. One further Ga atom moves by 0.6 Å.", "A learned potential (PET-OMat) gave DFT its first guesses, and found no other low minimum by pushing the atoms around this vacancy. From the undistorted crystal, DFT reached the same energy. Also relaxed: Mn4, 0.01 eV higher (its largest move is Ga's 0.61 Å and its shortest new contact is Ga–Ga at 3.13 Å); Mn3, 0.07 eV higher (its largest move is Ga's 0.76 Å and its shortest new contact is Ga–Ga at 2.84 Å); Mn6, 0.08 eV higher (its largest move is Ga's 0.65 Å and its shortest new contact is Ga–Ga at 2.93 Å); Mn5, 0.29 eV higher; Mn2, 0.29 eV higher. Part of that comparison is only on the relaxation's coarser k-points."]}, "run_times": {"this_property": ["Choice of a supercell: 2 s on 16 vCPUs (Intel Xeon).", "The learned potential PET-OMat, relaxations of a supercell with a vacancy (139 atoms, 6 defect positions): 3.7 min on 16 vCPUs (Intel Xeon).", "r²SCAN relaxation in a fixed cell, 12 runs (12 k-points, spin-polarised): from 10 min (139 atoms, 5 steps) to 26 min (139 atoms, 7 steps) on 16 vCPUs, summing to 3.5 h.", "r²SCAN single point, 5 runs (spin-polarised): from 11 min (70 atoms, 150 k-points) to 29 min (139 atoms, 75 k-points) on 32 vCPUs (Intel Xeon), summing to 1.9 h.", "r²SCAN single point (70 atoms, 24 k-points, spin-polarised): 8 s on one H100 GPU.", "r²SCAN single point, 6 runs (139 atoms, 12 k-points, spin-polarised): 7.0 to 15 min each on 16 vCPUs (Intel Xeon), summing to 55 min.", "Together these used 133 vCPU-hours and 8 s of an H100.", "Its runs, timed or not, include those on the perfect crystal, but not any shared ones behind its element's energy."]}}